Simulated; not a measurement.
{"formula": "Zn5Se4S", "space_group": "R3m", "property": "Raman spectrum", "method": {"name": "harmonic modes at Γ, from force constants, Born charges and Raman tensors by perturbation theory in r²SCAN, with Placzek's formula for a powder's areas at 532 nm and 300 K, off resonance", "program": "The DFT code, with our own scripts for the modes, their symmetries and their areas", "known_error": "In our tests on 40 insulators, half of 110 measured Raman lines were met within 1.4%, and nine in ten within 7%; the line of largest area was the one that is measured strongest in 8 of 10 crystals (whose spectra we took from memory), and no efficiency was set against a measured one."}, "notes": ["Strongest means of largest area. Widths aren't calculated, and a narrow line may stand taller.", "Stability away from Γ wasn't calculated.", "The remaining notes are on the crystal's structure and ground state.", "The gap in r²SCAN is typically 20 to 30% too narrow, by our tests."], "caution": "Some of these results are doubtful; see the notes after them.", "values": {"lines_allowed_by_symmetry": 18, "strongest_line_cm-1": 95, "strongest_line_percent_of_area": 15, "strongest_line_efficiency_1e-9_per_cm_per_sr": 9.4, "total_efficiency_1e-9_per_cm_per_sr": 62, "lines": [{"frequency_cm-1": 39, "symmetry": "E", "area_percent_of_strongest": null, "kinetic_energy_and_motion": "Se 51%, Zn 48%"}, {"frequency_cm-1": 41, "symmetry": "E", "area_percent_of_strongest": null, "kinetic_energy_and_motion": "Zn 53%, Se 41%"}, {"frequency_cm-1": 54, "symmetry": "E", "area_percent_of_strongest": "<1", "kinetic_energy_and_motion": "Zn 51%, Se 49%"}, {"frequency_cm-1": 61, "symmetry": "E", "area_percent_of_strongest": 20, "kinetic_energy_and_motion": "Zn 67%, Se 17%, S 15%"}, {"frequency_cm-1": 95, "symmetry": "A1", "area_percent_of_strongest": 100, "kinetic_energy_and_motion": "Se 52%, Zn 47%"}, {"frequency_cm-1": 100, "symmetry": "A1", "area_percent_of_strongest": 1, "kinetic_energy_and_motion": "Zn 56%, Se 36%"}, {"frequency_cm-1": 163, "symmetry": "A1", "area_percent_of_strongest": 76, "kinetic_energy_and_motion": "Zn 57%, Se 42%"}, {"frequency_cm-1": 171, "symmetry": "A1", "area_percent_of_strongest": 48, "kinetic_energy_and_motion": "Zn 77%, Se 17%"}, {"frequency_cm-1": 209, "symmetry": "E", "area_percent_of_strongest": 18, "kinetic_energy_and_motion": "Zn 52%, Se 48%; stretches Zn–Se"}, {"frequency_cm-1": 209, "symmetry": "A1", "area_percent_of_strongest": 15, "kinetic_energy_and_motion": "Zn 53%, Se 46%; stretches Zn–Se"}, {"frequency_cm-1": 210, "symmetry": "E", "area_percent_of_strongest": 42, "kinetic_energy_and_motion": "Zn 53%, Se 47%; stretches Zn–Se"}, {"frequency_cm-1": 210, "symmetry": "E", "area_percent_of_strongest": 7, "kinetic_energy_and_motion": "Zn 51%, Se 49%; stretches Zn–Se"}, {"frequency_cm-1": 211, "symmetry": "E", "area_percent_of_strongest": 5, "kinetic_energy_and_motion": "Se 51%, Zn 49%; stretches Zn–Se"}, {"frequency_cm-1": 222, "symmetry": "A1", "area_percent_of_strongest": 56, "kinetic_energy_and_motion": "Se 57%, Zn 43%; stretches Zn–Se"}, {"frequency_cm-1": 233, "symmetry": "A1", "area_percent_of_strongest": 13, "kinetic_energy_and_motion": "Se 53%, Zn 45%; stretches Zn–Se"}, {"frequency_cm-1": 244, "symmetry": "A1", "area_percent_of_strongest": 93, "kinetic_energy_and_motion": "Zn 52%, Se 48%; stretches Zn–Se"}, {"frequency_cm-1": 246, "symmetry": "E", "area_percent_of_strongest": 94, "kinetic_energy_and_motion": "S 73%, Zn 26%; stretches Zn–S"}, {"frequency_cm-1": 318, "symmetry": "A1", "area_percent_of_strongest": 72, "kinetic_energy_and_motion": "S 78%, Zn 20%; stretches Zn–S"}], "optical_modes_by_where_symmetry_allows_them": {"Raman and infrared": "9A1 + 9E"}, "mean_electronic_permittivity": 6.21}, "structure": {"cell": {"a": 3.967, "c": 48.6}, "sites": [["Zn", "3a", 0, 0, 0], ["Zn", "3a", 0, 0, 0.1978], ["Zn", "3a", 0, 0, 0.3956], ["Zn", "3a", 0, 0, 0.5988], ["Zn", "3a", 0, 0, 0.7968], ["Se", "3a", 0, 0, 0.1474], ["Se", "3a", 0, 0, 0.5484], ["Se", "3a", 0, 0, 0.7464], ["Se", "3a", 0, 0, 0.9495], ["S", "3a", 0, 0, 0.3476]], "relaxed_in": "r²SCAN", "starting_structure": "a calculated one from the Materials Project"}, "ground_state": {"method": "r²SCAN", "program": "dft", "energy_above_hull_meV_per_atom": 8, "magnetic_order": "none"}, "notes_on_the_results": {"notes": ["Its lines under 50 cm⁻¹ aren't counted among the strongest, in the shares or in the efficiencies. They lie close to the laser's own line, and their areas go nearly as the inverse square of an unsure frequency. As calculated, and in percent of the strongest line above 50 cm⁻¹, those areas are 1 at 39 and 2 at 41 cm⁻¹.", "The line at 246 cm⁻¹ is 94% as strong as the strongest, so a small error could make them change places.", "With a least direct gap of only 1.89 eV in r²SCAN, the Raman strengths are rough, and in our test a gap of 1.2 eV gave ZnO the wrong strongest line. They grow fast as a gap narrows, so any error in the gap shows in them, and a laser of 2.33 eV that is near the real gap, or above it, gives other strengths, by resonance.", "Polar modes are given at their transverse frequencies, with only the Raman area that is scattered within about 15 cm⁻¹ of those. Their longitudinal and oblique waves scatter at other frequencies, up to 329 cm⁻¹, and are left out of the lines, the total and the shares."]}, "run_times": {"this_property": ["r²SCAN DFPT Γ-point phonons, permittivity and Born charges with their ground state (10 atoms, 100 k-points, 100-point k-mesh for the density and further k-points of its own for the field's response): 76 s on 16 vCPUs (AMD EPYC).", "r²SCAN DFPT Raman tensors and χ⁽²⁾ with their ground state (10 atoms, 49 k-points, 392-point k-mesh for the density and further k-points of its own for the field's response): 13 min on 16 vCPUs (AMD EPYC).", "Together these used 3.9 vCPU-hours."]}}